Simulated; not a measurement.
{"formula": "ErWO4Cl", "space_group": "C2/m", "property": "effective masses", "method": {"name": "r²SCAN without spin–orbit coupling or phonons, as the bare bands' conductivity masses, averaged over each edge's carriers at 300 K", "program": "Our DFT code and BoltzTraP2 26.3.1", "known_error": "We have no test with 4f electrons in the core, and in our tests against HSE06 with spin–orbit coupling, r²SCAN's mean masses were 8% off for the electrons of 12 semiconductors and 13% off for the holes of nine, which were mostly too light."}, "notes": ["A carrier's mass is the harmonic mean over directions.", "The distance to the next band is the least at one k-point, among the states within 0.1 eV of the edge.", "Spin–orbit coupling on its heavy atoms can change the masses markedly.", "Real 4f levels, which are left out, can lie within the gap, and then take the place of a band edge.", "Values are capped at 50 mₑ. A heavier mass is only rough, and the interpolation's noise can make it far too light.", "Coordinates of k are in the reciprocal axes of the conventional cell.", "The remaining notes are on the crystal's structure and ground state.", "Er is calculated as trivalent, with its 4f electrons held in the core, so their moment and levels are left out. Its PAW file is pslibrary's, regenerated with an added f projector that was set by agreement with VASP.", "The gap in r²SCAN is usually too narrow, but the 4f levels that are left out, above all Pr's and Tb's, can really lie inside a wide gap, and make the real one narrower still.", "The ground state's values with spin–orbit coupling are our DFT code's without it, plus the changes that VASP finds in r²SCAN, since our DFT code can't add it with our PAW files that hold 4f electrons in the core."], "values": {"electron_mass_mₑ": 1.4, "electron_masses_by_direction_mₑ": {"at 5° from [10−1]": 1.1, "along b": 1.3, "at 23° from the normal to the ab plane": 2.0}, "electron_density_of_states_mass_mₑ": 1.4, "effective_density_of_conduction_states_at_300_K_per_cm3": 4.1e+19, "conduction_bottom_at": "zone-boundary point k = (0, 0, 0.5)", "distance_to_the_next_conduction_band_eV": 0.44, "hole_mass_mₑ": 1.7, "hole_masses_by_direction_mₑ": {"along c": 0.56, "along b": "over 50", "normal to the bc plane": "over 50"}, "hole_density_of_states_mass_mₑ": 9.4, "effective_density_of_valence_states_at_300_K_per_cm3": 7.3e+20, "valence_top_at": "zone-boundary point k = (0.5, 0.5, 0)", "distance_to_the_next_valence_band_eV": 0.25}, "structure": {"cell": {"a": 10.194, "b": 7.182, "c": 6.809, "beta": 107.72}, "sites": [["Er", "4i", 0.2231, 0, 0.1133], ["W", "4i", 0.3632, 0, 0.733], ["O", "4i", 0.2971, 0, 0.463], ["O", "4i", 0.4549, 0, 0.1928], ["O", "8j", 0.2015, 0.3079, 0.156], ["Cl", "4i", 0.0095, 0, 0.7653]], "relaxed_in": "r²SCAN", "starting_structure": "a calculated one from the Materials Project"}, "ground_state": {"method": "r²SCAN", "program": "our DFT code", "energy_above_hull_meV_per_atom": 0, "magnetic_order_without_4f_moments": "none"}, "notes_on_the_results": {"notes": ["Holes, whose edge lies at the zone-boundary point k = (0.5, 0.5, 0): 0.56 mₑ along c, 160 along b and 200 normal to the bc plane, with a harmonic mean of 1.67. Their density-of-states mass, with all bands and valleys, is 9.42 mₑ. At the edge's own wavevector, the next band lies 0.51 eV lower. Among the states within 0.1 eV of the edge, that vertical distance falls to about 0.25 eV."]}, "run_times": {"this_property": ["Our DFT code, r²SCAN single point with band energies, 5 runs (14 atoms, 48 k-points): from 8 s (bands at 72 k-points) to 22 s (bands at 320 k-points) on 16 vCPUs (AMD EPYC), summing to 75 s.", "BoltzTraP2, band interpolation and Boltzmann transport (14 atoms, 4 bands, 576 irreducible k-points): 5 s on 4 vCPUs (Intel Xeon).", "Together these used 20 vCPU-minutes."]}}